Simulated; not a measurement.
{"material": "Ba₀.₅Sr₀.₅Sn₀.₅Ti₀.₅O₃/YLuO₃ on Ba₀.₅Sr₀.₅Sn₀.₅Ti₀.₅O₃(001)", "family": "junctions of perovskite oxides", "design": {"substrate": "Ba0.5Sr0.5Sn0.5Ti0.5O3", "face": "001", "first": "Ba0.5Sr0.5Sn0.5Ti0.5O3", "second": "YLuO3"}, "junction": "Ba₀.₅Sr₀.₅Sn₀.₅Ti₀.₅O₃/YLuO₃ on Ba₀.₅Sr₀.₅Sn₀.₅Ti₀.₅O₃(001)", "structure": "perovskite", "substrate": "Ba₀.₅Sr₀.₅Sn₀.₅Ti₀.₅O₃", "face": "(001)", "method": {"program": "dft", "version": "0.2.0 for most permittivities and relaxations of superlattices", "settings": "PAW at 520 eV. Each layer is relaxed in r²SCAN as a strained bulk crystal. Its band edges are those of a dielectric-dependent hybrid, which is PBE0 with its share of exact exchange set once to the inverse of the layer's electronic permittivity in r²SCAN. r²SCAN adds the shifts from a finer k-mesh and from spin–orbit coupling. The potentials at the atoms of an r²SCAN superlattice line up the two layers, whose middles are held while the interfaces relax, and the barriers are the mean of its two interfaces'."}, "check_against_measurements": {"summary": "The barrier for holes was compared with five measured junctions (Schafranek et al., 2011; Treske et al., 2015; Baniecki et al., 2017; Kim et al., 2019; Hoffmann et al., 2026), which are too few for a verdict. Two of the five are photoemission values that their authors think 0.3 and 0.4 eV too small, and two more junctions were left out since laboratories disagree. Its mean error was 0.58 eV in a value, more than the measured values' mean size of 0.34 eV, and 0.43 eV in a change between two junctions, which beats predicting no change (0.73 eV) only through one of the five. Two barriers calculated as 1.1 eV were measured as 0.16 and 0.30 eV, and one calculated as −0.54 eV as 0.15 eV. HSE06, which hadn't been chosen beforehand, did better on the same five, with 0.37 eV in a value and 0.16 eV in a change. The barrier for electrons did worse than predicting no change, with a mean error of 1.2 eV on six junctions, whose values were derived from valence offsets and gaps, or from tunnelling fits that their authors call underestimates (Kim et al., 2017 and 2019; Cho et al., 2021). Alloys and the gaps are unchecked.", "properties": {"barrier for holes": {"bar": "missed, with too few cases, an error in a change of 0.43 eV, against a bar of 0.35 and 0.73 for predicting no change, and an error in a value of 0.58 eV, against a bar of 0.17", "least_change_taken_as_resolved": "0.75 eV"}}, "failed": {"barrier for electrons": "an error in a change of 0.83 eV, against a bar of 0.13 and 0.27 for predicting no change"}}, "warnings": "An alloy is one small ordered cell, the interfaces are undoped, and the atoms don't vibrate. Whether a layer could be grown, or would relax its strain, separate or take another structure, is untested. Each bulk layer keeps a centre of inversion, so a ferroelectric is calculated unpolarised. The superlattice's free planes can polarise. In five junctions with a titanate, barring their moves in the plane changed the r²SCAN line-up by up to 0.05 eV. Relaxed in the DFT code's r²SCAN, eleven alloys' lattice constants lay from 0.1% below to 0.8% above the interpolated ones, so an alloy's strains can be out by that much. Two B cations in equal amounts are in rock-salt order, whose gap may be far from a random alloy's. The layers share an AO plane at one interface and a BO₂ plane at the other, and the barriers are the mean of the two. Those planes leave no charge even where the cations' valences differ, so any electron gas is left out.", "definitions": "The barrier for electrons is the second layer's conduction edge less the first's, and that for holes is the first's valence edge less the second's. Of the four methods, the last is the result, and the only one that the check against measurements speaks of. The substrate only sets the lattice in the plane. Strain is positive under tension, against a lattice that in an alloy is interpolated linearly between calculated ones.", "barriers_from_the_first_layer_into_the_second_eV": {"r²SCAN": {"electrons": 2.074, "holes": -0.829}, "HSE06": {"electrons": 1.785, "holes": -0.58}, "dielectric-dependent hybrid": {"electrons": 1.868, "holes": -0.409}, "that hybrid with spin–orbit coupling": {"electrons": 1.868, "holes": -0.596}}, "calculated_alignment": "staggered (type II)", "layers": [{"material": "Ba₀.₅Sr₀.₅Sn₀.₅Ti₀.₅O₃", "is_an_ordered_model_of_an_alloy": true, "strains_along_the_cell_vectors_in_the_plane_percent": [0.0, 0.0], "principal_strains_in_the_plane_percent": [0.0, 0.0], "strain_along_the_growth_percent": 0.09, "mean_bonds_A": {"Sn–O": 2.056, "Ti–O": 1.965}, "mean_B_O_B_angles_degrees": {"in the plane": 178.2, "across the plane": 180.0}, "electronic_permittivity_r2scan": 4.69, "share_of_exact_exchange": 0.213, "orbitals_of_the_edges_r2scan": {"valence": {"O 2p": 1.0}, "conduction": {"O 2p": 0.109, "Ti 3d": 0.845, "Ba 5s": 0.005, "Ba 6s": 0.04}}, "gap_eV": {"r²SCAN": 3.468, "HSE06": 4.702, "dielectric-dependent hybrid": 5.096, "that hybrid with spin–orbit coupling": 5.092}, "structure_before_relaxing_A": {"symbols": ["O", "O", "O", "O", "O", "O", "O", "O", "O", "O", "O", "O", "Sn", "Ti", "Ti", "Sn", "Ba", "Sr", "Ba", "Sr"], "cell": [[5.684, 0.0, 0.0], [0.0, 5.684, 0.0], [0.0, 0.0, 8.039]], "positions": [[1.2789, 1.5631, -0.20096], [4.1209, 1.2789, 0.20096], [1.5631, 4.4051, -0.20096], [4.4051, 4.1209, 0.20096], [0.284222, 0.0, 2.00975], [2.557778, 2.842, 2.00975], [1.2789, 1.5631, 4.22046], [4.1209, 1.2789, 3.81854], [1.5631, 4.4051, 4.22046], [4.4051, 4.1209, 3.81854], [-0.284222, 0.0, 6.02925], [3.126222, 2.842, 6.02925], [0.0, 0.0, 0.0], [2.842, 2.842, 0.0], [0.0, 0.0, 4.0195], [2.842, 2.842, 4.0195], [2.842, 0.0, 2.00975], [0.0, 2.842, 2.00975], [2.842, 0.0, 6.02925], [0.0, 2.842, 6.02925]]}, "structure_after_relaxing_A": {"symbols": ["O", "O", "O", "O", "O", "O", "O", "O", "O", "O", "O", "O", "Sn", "Ti", "Ti", "Sn", "Ba", "Sr", "Ba", "Sr"], "cell": [[5.684, 0.0, 0.0], [0.0, 5.684, 0.0], [-2.8e-05, -1e-05, 8.046406]], "positions": [[1.430958, 1.475086, 8.045605], [4.254294, 1.476416, -2.1e-05], [1.429678, 4.207575, 8.046428], [4.253014, 4.208904, 0.000801], [0.000413, 0.000728, 2.057187], [2.841386, 2.841557, 1.966062], [1.366764, 1.411129, 4.024037], [4.318333, 1.412212, 4.023255], [1.365639, 4.271778, 4.023152], [4.317208, 4.272862, 4.02237], [5.683559, -0.000737, 5.98922], [2.842585, 2.842433, 6.080345], [0.0, -0.0, -0.0], [2.842, 2.842, -0.0], [-1.4e-05, -5e-06, 4.023203], [2.841986, 2.841995, 4.023203], [2.842141, -0.000728, 2.011407], [6.7e-05, 2.841776, 2.01136], [2.841831, 0.000718, 6.034999], [-9.5e-05, 2.842215, 6.035046]]}}, {"material": "YLuO₃", "is_an_ordered_model_of_an_alloy": false, "strains_along_the_cell_vectors_in_the_plane_percent": [-1.22, -1.22], "principal_strains_in_the_plane_percent": [-1.22, -1.22], "strain_along_the_growth_percent": 2.18, "mean_bonds_A": {"Lu–O": 2.203}, "warning": "The spin–orbit shift of a valence edge with Lu 4f in it is r²SCAN's, and is too large. In LaLuO₃ the DFT code gives 0.21 eV in r²SCAN, and 0.04 eV in the hybrid itself.", "mean_B_O_B_angles_degrees": {"in the plane": 136.1, "across the plane": 131.8}, "electronic_permittivity_r2scan": 4.13, "share_of_exact_exchange": 0.242, "orbitals_of_the_edges_r2scan": {"valence": {"O 2p": 0.71, "Lu 5p": 0.009, "Lu 4f": 0.28}, "conduction": {"O 2s": 0.2, "O 2p": 0.045, "Lu 5s": 0.011, "Lu 6s": 0.161, "Lu 5d": 0.058, "Y 4s": 0.011, "Y 5s": 0.316, "Y 4d": 0.199}}, "gap_eV": {"r²SCAN": 4.713, "HSE06": 5.907, "dielectric-dependent hybrid": 6.555, "that hybrid with spin–orbit coupling": 6.364}, "structure_before_relaxing_A": {"symbols": ["O", "O", "O", "O", "O", "O", "O", "O", "O", "O", "O", "O", "Lu", "Lu", "Lu", "Lu", "Y", "Y", "Y", "Y"], "cell": [[5.684, 0.0, 0.0], [0.0, 5.684, 0.0], [0.0, 0.0, 8.196978]], "positions": [[1.2789, 1.5631, -0.204934], [4.1209, 1.2789, 0.204934], [1.5631, 4.4051, -0.204934], [4.4051, 4.1209, 0.204934], [0.284187, 0.0, 2.049245], [2.557813, 2.842, 2.049245], [1.2789, 1.5631, 4.303423], [4.1209, 1.2789, 3.893555], [1.5631, 4.4051, 4.303423], [4.4051, 4.1209, 3.893555], [-0.284187, 0.0, 6.147734], [3.126187, 2.842, 6.147734], [0.0, 0.0, 0.0], [2.842, 2.842, 0.0], [0.0, 0.0, 4.098489], [2.842, 2.842, 4.098489], [2.842, 0.0, 2.049245], [0.0, 2.842, 2.049245], [2.842, 0.0, 6.147734], [0.0, 2.842, 6.147734]]}, "structure_after_relaxing_A": {"symbols": ["O", "O", "O", "O", "O", "O", "O", "O", "O", "O", "O", "O", "Lu", "Lu", "Lu", "Lu", "Y", "Y", "Y", "Y"], "cell": [[5.684, 0.0, 0.0], [0.0, 5.684, 0.0], [0.0, 0.0, 8.314126]], "positions": [[1.091747, 1.751755, 7.653117], [3.933747, 1.090245, 0.661009], [1.750253, 4.593755, 7.653117], [4.592253, 3.932245, 0.661009], [0.830922, 0.418796, 2.078532], [2.011078, 3.260796, 2.078532], [1.091747, 1.751755, 4.818072], [3.933747, 1.090245, 3.496054], [1.750253, 4.593755, 4.818072], [4.592253, 3.932245, 3.496054], [4.853078, -0.418796, 6.235595], [3.672922, 2.423204, 6.235595], [0.0, -0.0, 0.0], [2.842, 2.842, 0.0], [0.0, -0.0, 4.157063], [2.842, 2.842, 4.157063], [2.963202, -0.301466, 2.078532], [-0.121202, 2.540534, 2.078532], [2.720798, 0.301466, 6.235595], [0.121202, 3.143466, 6.235595]]}}], "superlattice": {"thicknesses_A": {"Ba₀.₅Sr₀.₅Sn₀.₅Ti₀.₅O₃": 22.1, "YLuO₃": 27.0}, "atoms_held": [1, 3, 6, 8, 11, 14, 17, 20, 23, 26, 29, 31, 34, 36, 39, 42, 45, 48, 51, 53, 56, 59, 63, 66, 70, 73, 76, 79, 82, 85, 89, 92, 95, 98, 102, 105, 108, 111, 115, 118], "structure_before_relaxing_A": {"symbols": ["O", "O", "O", "O", "O", "O", "O", "O", "O", "O", "O", "O", "O", "O", "O", "O", "O", "O", "O", "O", "O", "O", "O", "O", "O", "O", "O", "O", "O", "O", "O", "O", "O", "Sn", "Sn", "Sn", "Ti", "Ti", "Ti", "Ti", "Ti", "Sn", "Sn", "Sn", "Ba", "Ba", "Ba", "Sr", "Sr", "Sr", "Ba", "Ba", "Sr", "Sr", "Sr", "O", "O", "O", "O", "O", "O", "O", "O", "O", "O", "O", "O", "O", "O", "O", "O", "O", "O", "O", "O", "O", "O", "O", "O", "O", "O", "O", "O", "O", "O", "O", "O", "O", "O", "O", "O", "O", "O", "O", "Lu", "Lu", "Lu", "Lu", "Lu", "Lu", "Lu", "Lu", "Lu", "Lu", "Lu", "Lu", "Lu", "Y", "Y", "Y", "Y", "Y", "Y", "Y", "Y", "Y", "Y", "Y", "Y", "Y"], "cell": [[5.684, 0.0, 0.0], [0.0, 5.684, 0.0], [-7.7e-05, -2.8e-05, 49.148526]], "positions": [[1.430909, 1.475068, 49.147725], [1.430958, 1.475086, 8.045605], [1.43093, 1.475076, 16.092011], [4.254266, 1.476406, 8.046385], [4.254238, 1.476396, 16.092791], [1.429706, 4.207585, 2.2e-05], [1.429678, 4.207575, 8.046428], [1.42965, 4.207565, 16.092834], [4.252986, 4.208894, 8.047207], [4.252958, 4.208884, 16.093613], [0.000413, 0.000728, 2.057187], [0.000385, 0.000718, 10.103593], [0.000357, 0.000708, 18.149999], [2.841386, 2.841557, 1.966062], [2.841358, 2.841547, 10.012468], [2.84133, 2.841537, 18.058874], [1.366764, 1.411129, 4.024037], [1.366736, 1.411119, 12.070443], [1.366708, 1.411109, 20.116849], [4.318333, 1.412212, 4.023255], [4.318305, 1.412202, 12.069661], [4.318277, 1.412192, 20.116067], [1.365639, 4.271778, 4.023152], [1.365611, 4.271768, 12.069558], [1.365583, 4.271758, 20.115964], [4.317208, 4.272862, 4.02237], [4.31718, 4.272852, 12.068776], [4.317152, 4.272842, 20.115182], [5.683559, 5.683263, 5.98922], [5.683531, 5.683253, 14.035626], [2.842585, 2.842433, 6.080345], [2.842557, 2.842423, 14.126751], [2.842529, 2.842413, 22.173157], [0.0, -0.0, -0.0], [5.683972, 5.68399, 8.046406], [5.683944, 5.68398, 16.092812], [2.841972, 2.84199, 8.046406], [2.841944, 2.84198, 16.092812], [5.683986, 5.683995, 4.023203], [5.683958, 5.683985, 12.069609], [5.68393, 5.683975, 20.116015], [2.841986, 2.841995, 4.023203], [2.841958, 2.841985, 12.069609], [2.84193, 2.841975, 20.116015], [2.842141, 5.683272, 2.011407], [2.842113, 5.683262, 10.057813], [2.842085, 5.683252, 18.104219], [6.7e-05, 2.841776, 2.01136], [3.9e-05, 2.841766, 10.057766], [1.1e-05, 2.841756, 18.104172], [2.841831, 0.000718, 6.034999], [2.841803, 0.000708, 14.081405], [5.683905, 2.842215, 6.035046], [5.683877, 2.842205, 14.081452], [5.683849, 2.842195, 22.127858], [1.09167, 1.751727, 23.545139], [1.09167, 1.751727, 31.859265], [1.09167, 1.751727, 40.173391], [3.93367, 1.090218, 24.867157], [3.93367, 1.090218, 33.181283], [3.93367, 1.090218, 41.495409], [3.933747, 1.090245, 0.661009], [1.750176, 4.593728, 23.545139], [1.750176, 4.593728, 31.859265], [1.750176, 4.593728, 40.173391], [4.592176, 3.932217, 24.867157], [4.592176, 3.932218, 33.181283], [4.592176, 3.932218, 41.495409], [4.592253, 3.932245, 0.661009], [0.830845, 0.418769, 26.28468], [0.830845, 0.418769, 34.598806], [0.830845, 0.418769, 42.912932], [2.011001, 3.260768, 26.28468], [2.011001, 3.260768, 34.598806], [2.011001, 3.260768, 42.912932], [1.09167, 1.751728, 29.02422], [1.09167, 1.751727, 37.338346], [1.09167, 1.751727, 45.652472], [3.93367, 1.090218, 27.702202], [3.93367, 1.090218, 36.016328], [3.93367, 1.090218, 44.330454], [1.750176, 4.593728, 29.02422], [1.750176, 4.593728, 37.338346], [1.750176, 4.593728, 45.652472], [4.592176, 3.932218, 27.702202], [4.592176, 3.932217, 36.016328], [4.592176, 3.932218, 44.330454], [4.853001, 5.265177, 22.127617], [4.853001, 5.265177, 30.441743], [4.853001, 5.265177, 38.755869], [4.853001, 5.265177, 47.069995], [3.672845, 2.423177, 30.441743], [3.672845, 2.423177, 38.755869], [3.672845, 2.423177, 47.069995], [5.683923, 5.683972, 24.206148], [5.683923, 5.683972, 32.520274], [5.683923, 5.683972, 40.8344], [2.841923, 2.841973, 24.206148], [2.841923, 2.841973, 32.520274], [2.841923, 2.841973, 40.8344], [2.842, 2.842, -0.0], [5.683923, 5.683973, 28.363211], [5.683923, 5.683972, 36.677337], [5.683923, 5.683973, 44.991463], [2.841923, 2.841973, 28.363211], [2.841923, 2.841973, 36.677337], [2.841923, 2.841973, 44.991463], [2.963125, 5.382506, 26.28468], [2.963125, 5.382507, 34.598806], [2.963125, 5.382507, 42.912932], [5.562721, 2.540506, 26.28468], [5.562721, 2.540506, 34.598806], [5.562721, 2.540506, 42.912932], [2.720721, 0.301439, 22.127617], [2.720721, 0.301439, 30.441743], [2.720721, 0.301439, 38.755869], [2.720721, 0.301439, 47.069995], [0.121125, 3.143439, 30.441743], [0.121125, 3.143439, 38.755869], [0.121125, 3.143439, 47.069995]]}, "structure_after_relaxing_A": {"symbols": ["O", "O", "O", "O", "O", "O", "O", "O", "O", "O", "O", "O", "O", "O", "O", "O", "O", "O", "O", "O", "O", "O", "O", "O", "O", "O", "O", "O", "O", "O", "O", "O", "O", "Sn", "Sn", "Sn", "Ti", "Ti", "Ti", "Ti", "Ti", "Sn", "Sn", "Sn", "Ba", "Ba", "Ba", "Sr", "Sr", "Sr", "Ba", "Ba", "Sr", "Sr", "Sr", "O", "O", "O", "O", "O", "O", "O", "O", "O", "O", "O", "O", "O", "O", "O", "O", "O", "O", "O", "O", "O", "O", "O", "O", "O", "O", "O", "O", "O", "O", "O", "O", "O", "O", "O", "O", "O", "O", "O", "Lu", "Lu", "Lu", "Lu", "Lu", "Lu", "Lu", "Lu", "Lu", "Lu", "Lu", "Lu", "Lu", "Y", "Y", "Y", "Y", "Y", "Y", "Y", "Y", "Y", "Y", "Y", "Y", "Y"], "cell": [[5.684, 0.0, 0.0], [0.0, 5.684, 0.0], [-7.7e-05, -2.8e-05, 49.148526]], "positions": [[1.11084, 1.602543, 48.589062], [1.430958, 1.475086, 8.045605], [1.439238, 1.463903, 16.024554], [4.254266, 1.476406, 8.046385], [4.251942, 1.488744, 16.148556], [1.65316, 4.564982, -0.59866], [1.429678, 4.207575, 8.046428], [1.406392, 4.186689, 16.017025], [4.252986, 4.208894, 8.047207], [4.232426, 4.207903, 16.145032], [0.136517, 0.082811, 2.01779], [0.000385, 0.000718, 10.103593], [0.171831, 0.028219, 18.144191], [2.614919, 2.815426, 2.026649], [2.841358, 2.841547, 10.012468], [2.620988, 2.868502, 18.095645], [1.361986, 1.371187, 4.142891], [1.366736, 1.411119, 12.070443], [1.34744, 1.493175, 20.388789], [4.309795, 1.399832, 3.999302], [4.318305, 1.412202, 12.069661], [4.240274, 1.30408, 19.877918], [1.31473, 4.236261, 4.108247], [1.365611, 4.271768, 12.069558], [1.671238, 4.532039, 20.510347], [4.297646, 4.265235, 3.964563], [4.31718, 4.272852, 12.068776], [4.548186, 4.121304, 19.832001], [5.630732, 5.662557, 5.997668], [5.683531, 5.683253, 14.035626], [2.882839, 2.845811, 6.089547], [2.842557, 2.842423, 14.126751], [3.36566, 2.57694, 22.078297], [-0.065798, -0.030834, -0.12837], [5.683972, 5.68399, 8.046406], [5.678396, 5.677648, 16.105802], [2.841972, 2.84199, 8.046406], [2.798747, 2.843348, 16.086558], [5.693813, 5.668201, 4.025245], [5.683958, 5.683985, 12.069609], [5.575412, 5.731531, 20.177265], [2.822386, 2.822261, 4.042573], [2.841958, 2.841985, 12.069609], [2.900708, 2.914922, 20.140789], [2.82857, 5.633063, 2.078592], [2.842113, 5.683262, 10.057813], [2.823684, 5.677661, 18.096212], [0.021387, 2.769682, 2.190946], [3.9e-05, 2.841766, 10.057766], [-0.003949, 2.792056, 18.011369], [2.84029, -0.01003, 6.049084], [2.841803, 0.000708, 14.081405], [5.666586, 2.837771, 6.066729], [5.683877, 2.842205, 14.081452], [5.753619, 3.043514, 22.025468], [1.265499, 1.622775, 23.495711], [1.09167, 1.751727, 31.859265], [1.098783, 1.747424, 40.158739], [4.083516, 1.154443, 24.825553], [3.93367, 1.090218, 33.181283], [3.963487, 1.117455, 41.491966], [3.868964, 0.916433, 0.025392], [1.961589, 4.699343, 23.625209], [1.750176, 4.593728, 31.859265], [1.742991, 4.58638, 40.152582], [4.646806, 3.935836, 24.796699], [4.592176, 3.932218, 33.181283], [4.570311, 3.959254, 41.487069], [4.813999, 3.80735, 0.170235], [0.889849, 0.4336, 26.282417], [0.830845, 0.418769, 34.598806], [0.880654, 0.445562, 42.896678], [1.99941, 3.283241, 26.267673], [2.011001, 3.260768, 34.598806], [1.9795, 3.284606, 42.889221], [1.103444, 1.744586, 29.025328], [1.09167, 1.751727, 37.338346], [1.1234, 1.729526, 45.727629], [3.969344, 1.134886, 27.633103], [3.93367, 1.090218, 36.016328], [4.000647, 1.130254, 44.291389], [1.712952, 4.567419, 29.058642], [1.750176, 4.593728, 37.338346], [1.790371, 4.597344, 45.672773], [4.546085, 3.988785, 27.62745], [4.592176, 3.932217, 36.016328], [4.567458, 3.974681, 44.287865], [5.069095, 5.589288, 22.010029], [4.845085, 5.267439, 30.428593], [4.853001, 5.265177, 38.755869], [4.948951, 5.297208, 47.011015], [3.675438, 2.425053, 30.424996], [3.672845, 2.423177, 38.755869], [3.640793, 2.481252, 46.95965], [5.810993, 5.661864, 24.227111], [5.683923, 5.683972, 32.520274], [5.701724, 5.686949, 40.828983], [2.82221, 2.843891, 24.232788], [2.841923, 2.841973, 32.520274], [2.830308, 2.846241, 40.828629], [2.939462, 2.861175, -0.116362], [5.693514, 5.689533, 28.343867], [5.683923, 5.683972, 36.677337], [5.751501, 5.678497, 44.948478], [2.834493, 2.856603, 28.339465], [2.841923, 2.841973, 36.677337], [2.811849, 2.843724, 44.941884], [3.031437, 5.398407, 26.186189], [2.963125, 5.382507, 34.598806], [3.017431, 5.385175, 42.907193], [5.534459, 2.536132, 26.264052], [5.562721, 2.540506, 34.598806], [5.525896, 2.542198, 42.891033], [2.712522, 0.347166, 22.079167], [2.712069, 0.303474, 30.438651], [2.720721, 0.301439, 38.755869], [2.759015, 0.329942, 47.095654], [0.133305, 3.148503, 30.441754], [0.121125, 3.143439, 38.755869], [0.08684, 3.121588, 47.136095]]}}, "run_times": ["r²SCAN relaxation of a strained layer in the DFT code, 4 runs (20 atoms): 83 to 134 s each on 16 vCPUs (Intel Xeon).", "r²SCAN bands and permittivity of a strained layer in the DFT code, 2 runs (20 atoms): 87 to 173 s each on 16 vCPUs (AMD EPYC, Intel Xeon).", "r²SCAN, HSE06, dielectric-dependent hybrid and spin–orbit levels of a strained layer in the DFT code, 2 runs (20 atoms): 214 to 436 s each on 16 vCPUs (Intel Xeon).", "r²SCAN relaxation of the superlattice (120 atoms): 488 s on 16 vCPUs (Intel Xeon)."]}